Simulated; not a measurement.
{"series": "Guests put into the same voids of amorphous TaC, in which only the guest changes", "guest": "W", "host": "amorphous TaC", "what": "One extra W atom, put in turn into each cell's roomiest void and the roomiest that lies 4.5 Å or more from that, and the lowest way that was found out of the place in which it comes to rest. That can be the site of a host atom, which it has pushed away. These are single hops, often uphill or with neighbours moving too, and not a path across the film.", "method": "Plane-wave PAW DFT in our DFT code, in neutral cells at the host's own lattice, with a Gaussian smearing of 0.1 eV and no vibrational terms. r²SCAN relaxed the atoms to about 0.025 eV/Å, and ran climbing-image elastic bands to 0.06, at the one k-point (¼, ¼, ¼) and without the program's default test that a top has only one unstable direction. Its energies are single points with a search for lower electronic states, on a shifted 2×2×2 mesh, with a smooth cutoff centred on 510 eV, and are extrapolated to no smearing. PBEsol and RPBE have the same structures, scaled to the host's volume in that functional, with no relaxation or search of their own, so a very low barrier can come out negative. They start from r²SCAN's state, or for a foreign guest from V to Ni afresh, with a moment on it.", "search": "The learned potential PET-MAD-S 1.6 let the guest fall, up to six times, to any lower state that it found within 2 Å or behind a barrier under 0.3 eV. It then pulled it in up to 16 directions until it rested in a well 2 Å or more away, and relaxed up to six of those paths. r²SCAN ran up to four of the lowest. From r²SCAN's start, another learned potential then made bands to up to 32 points around the guest, and r²SCAN ran up to three of the lowest. Where r²SCAN met a lower start, both searches proposed again from there, for up to six rounds in all. r²SCAN's lowest band from the last start that moves the guest 1.8 Å or more is given, with any that ends in a well preferred. In 2 of the voids a like guest's result pointed to a much lower path or site, so its path, or its whole structure with this guest in its place, was tried too, with more rounds from any lower start. ", "definitions": "The solution energy is the cell's with the guest, less the host's and that of an atom of the guest's element. Where the host relaxed to a lower state once the guest was taken out, that state is the reference (host_settled_by_eV). The barrier is the path's top over its start, and the top over the element is the sum of those two. Any settling of the glass along the path counts in its top and end. An element's reference is its crystal, relaxed in each functional: body-centred cubic W. A rate is (kT/h) exp(−barrier/kT), with that prefactor assumed, for a guest that is already at the start. It ignores the hop back, and so is no rate of diffusion. Neighbours lie within 0.45 Å of the sum of the two covalent radii. Charges and volumes are Bader's, and are null where the program warned of unstable basins at or beside the guest, and for Be, whose charges proved erratic. Moments are Hirshfeld's, and in a host that is otherwise no magnet a small one on the cell alone may be an artefact. atoms_near lists those within 3.6 Å of the guest, by their x, y and z from it in Å. band is at the one k-point, and gives each image's distance of the guest from its start in Å, and its energy in eV. Of the other bands, an unfinished one was usually stopped as too high, so its top is no saddle, and one to no well ends under 0.05 eV below its top. band's_warnings are the program's own codes. estimated_change_at_a_relaxed_volume_eV comes from the pressures and the bulk modulus, and isn't included in any value.", "lab_check": "This missed its check. It rests on three loose measurements of Cu's activation energy, with a mark of 25% on average. The last probably includes the energy of solution, and our mean top over the element is 58% under it. We found no value that we could use for amorphous Ta–N, Ta–Si–N, Ti–Si–N, W–N or a carbide. In 32 scored cases in metallic glasses the same barrier was on average 53% off, and too low in all. So these single hops' barriers and rates shouldn't be taken for those of long-range diffusion. No solution energy was checked.", "known_errors": "Sites differ, so in nitrides and carbides a case's mean solution energy has a standard error of about 0.24 eV (34% of its typical size), and its mean barrier one of 0.23 eV (18%). In other hosts those are 0.16 eV (26%) and 0.18 eV (16%). A missed path leaves a barrier too high, and a missed site leaves a solution energy too high and usually its barrier too low. A settling of the glass that no run exposed counts as binding, and leaves a solution energy too low. The later rounds of the search lowered the first round's top by over 0.1 eV in 161 of 791 voids. In 5% of hops the motion across the top is chiefly the host's, so the barrier of the guest's own step may differ. In 15 cases, a search twice as hard from another seed moved 90 solution energies by a mean of 0.24 eV (31% of their mean size): 22 down and 14 up by over 0.1 eV, and at worst by 2.0. It moved 88 barriers by a mean of 0.29 eV (22% of their mean size): 22 down and 24 up by over 0.1 eV, and at worst by 2.5. It moved those 15 cases' mean barriers by a mean of 0.16 eV (12% of their mean size). Going from the one k-point to the mesh moved 1309 barriers of voids and vacancies by a mean of 0.05 eV (5% of their mean size), and a 3×3×3 mesh then moved 16 voids' barriers by a mean of 0.02 eV (1% of their mean size). VASP's r²SCAN, on the same structures, differed from 23 barriers by a mean of 0.005 eV (0.5% of their mean size). The test of a top's order left 13 voids' barriers unchanged, 12 of them in metallic glasses. Three more, in trial cells of nitrides, gave no comparison, as the repeat found a lower start. No larger cell was tried.", "the_host": {"cells": "3 periodic cells with no surface, chosen from four or five for a low energy and no strong Bragg peak, though so small a cell can be partly ordered or demixed. Learned potentials quenched them from the melt (NEP89, under 1 GPa, at about 800 K/ps; PET-MAD-S 1.6 at about 400 K/ps). The learned PET-MAD-S 1.6 annealed each briefly and kept whichever of 440 or more local disturbances, swaps of unlike atoms among them, lowered it, and r²SCAN relaxed it to about zero stress. Such a glass can still settle further, and a deposited film can be more porous, less pure or crystalline.", "atoms_in_a_cell": {"C": 56, "Ta": 56}, "in_r²SCAN_without_spin": {"density_g_cm3": 13.17, "one_cell's_rough_bulk_modulus_GPa": 240, "states_at_the_Fermi_level_per_eV_and_atom": 0.29, "mean_Bader_charges_e": {"C": -1.66, "Ta": 1.66}}}, "over_the_voids": {"solution_energy_eV": {"count": 6, "mean": {"PBEsol": -0.83, "RPBE": -0.32}, "r²SCAN's_range": [2.01], "r²SCAN's_standard_error": 0.57, "methods'_agreement_beyond_0.05_eV": {"on_each_member's_sign": {"agree": 5, "disagree": 1}, "on_each_pair's_order": {"agree": 15, "disagree": 0}}}, "barrier_eV": {"count": 6, "mean": {"r²SCAN": 2.05, "PBEsol": 2.03, "RPBE": 1.93}, "r²SCAN's_range": [0.71, 3.05], "r²SCAN's_standard_error": 0.42, "methods'_agreement_beyond_0.05_eV": {"on_each_member's_sign": {"agree": 6, "disagree": 0}, "on_each_pair's_order": {"agree": 15, "disagree": 0}}}, "top_over_the_element_eV": {"count": 6, "mean": {"PBEsol": 1.2, "RPBE": 1.61}, "r²SCAN's_range": [0.61, 3.1], "r²SCAN's_standard_error": 0.42, "methods'_agreement_beyond_0.05_eV": {"on_each_member's_sign": {"agree": 5, "disagree": 0, "too_close_to_tell": 1}, "on_each_pair's_order": {"agree": 15, "disagree": 0}}}}, "voids": [{"cell": 1, "took_the_site_of_a_host_atom": "Ta", "doubts": ["Some of these results are doubtful; see the notes after them."], "solution_energy_eV": {"PBEsol": -2.53, "RPBE": -1.87}, "barrier_eV": {"r²SCAN": 2.83, "PBEsol": 2.75, "RPBE": 2.69}, "top_over_the_element_eV": {"PBEsol": 0.22, "RPBE": 0.82}, "end_over_start_eV": {"r²SCAN": 2.7, "PBEsol": 2.58, "RPBE": 2.57}, "log10_of_the_hop's_rate_per_s": {"100 °C": {"r²SCAN": -25.4, "PBEsol": -24.2, "RPBE": -23.5, "spread": 1.9}, "400 °C": {"r²SCAN": -8.1, "PBEsol": -7.4, "RPBE": -7.0, "spread": 1.1}}, "host_settled_by_eV": {"r²SCAN": 1.75}, "in_r²SCAN": {"start's_distance_from_the_void_Å": 2.8, "at_the_start": {"neighbours": {"C": {"count": 4, "shortest_Å": 1.96, "mean_Å": 2.06}, "Ta": {"count": 7, "shortest_Å": 2.82, "mean_Å": 3.16}}, "charge_e": 1.36, "volume_Å³": 15.5, "moment_μB": 0.0, "atoms_near": "C 0.21 -1.69 0.97; C -2.04 0.00 0.04; C 0.95 -0.66 -1.71; C 0.27 1.19 1.77; Ta -1.76 2.02 0.90; Ta 2.03 -2.04 -0.16; Ta 1.72 -0.38 2.45; Ta -1.18 -0.95 2.62; C -2.95 -0.89 -0.67; Ta 0.17 0.73 -3.10; Ta -2.93 1.22 -1.65; Ta -0.51 -3.53 -0.50"}, "host_atoms_displaced_over_1_Å_at_the_start": {"C": 3, "Ta": 2}, "rise_in_the_cell's_pressure_on_insertion_GPa": 0.03, "estimated_change_at_a_relaxed_volume_eV": {"solution_energy": 0.0, "barrier": 0.07}, "at_the_top": {"neighbours": {"C": {"count": 3, "shortest_Å": 2.09, "mean_Å": 2.24}, "Ta": {"count": 10, "shortest_Å": 2.65, "mean_Å": 3.23}}, "charge_e": 0.62, "volume_Å³": 18.9, "moment_μB": 0.0, "atoms_near": "C -0.77 -0.81 1.77; C 1.87 -0.65 -0.93; C 0.57 1.89 1.43; Ta 2.34 1.22 0.27; Ta 1.11 0.47 -2.63; C 1.28 2.24 -1.35; Ta 0.90 0.27 2.77; Ta -2.91 -0.40 0.84; Ta -1.89 1.33 -2.01; Ta 0.12 3.37 -0.01; Ta 2.87 -1.85 0.54; C -0.40 -3.02 -1.64; Ta -1.15 -1.65 -2.92; C -2.52 1.44 2.08; C 3.07 -0.07 1.87"}, "moving_most_across_the_top": "the guest", "at_the_end": {"neighbours": {"C": {"count": 4, "shortest_Å": 2.18, "mean_Å": 2.3}, "Ta": {"count": 9, "shortest_Å": 2.59, "mean_Å": 3.17}}, "charge_e": 0.64, "volume_Å³": 18.0, "moment_μB": 0.0}, "jump_Å": 2.99, "neighbours_left_behind": 8, "other_atoms_that_moved_over_1_Å": [], "band": [[0.0, 0.0], [0.2, 0.11], [0.6, 0.32], [1.1, 0.19], [1.3, 0.11], [1.5, 0.22], [1.8, 0.49], [2.1, 1.69], [2.7, 2.73], [3.0, 2.61]], "moved_with_spin": false, "rise_in_the_cell's_pressure_from_start_to_top_GPa": -0.9}, "notes_on_the_results": {"doubts": ["The guest was still finding lower places when its search ended, so fewer ways out of the last were tried.", "The host settled by 1.8 eV around this guest, so its cell is no longer quite the one that other guests met."]}}, {"cell": 1, "doubts": ["Some of these results are doubtful; see the notes after them."], "solution_energy_eV": {"r²SCAN": -0.25, "PBEsol": -0.96, "RPBE": -0.34}, "barrier_eV": {"r²SCAN": 0.86, "PBEsol": 1.0, "RPBE": 0.9}, "top_over_the_element_eV": {"r²SCAN": 0.61, "PBEsol": 0.05, "RPBE": 0.56}, "end_over_start_eV": {"r²SCAN": 0.64, "PBEsol": 0.83, "RPBE": 0.7}, "log10_of_the_hop's_rate_per_s": {"100 °C": {"r²SCAN": 1.2, "PBEsol": -0.6, "RPBE": 0.7, "spread": 1.8}, "400 °C": {"r²SCAN": 6.7, "PBEsol": 5.6, "RPBE": 6.4, "spread": 1.1}}, "host_settled_by_eV": {"r²SCAN": 0.8}, "in_r²SCAN": {"start's_distance_from_the_void_Å": 0.6, "at_the_start": {"neighbours": {"C": {"count": 5, "shortest_Å": 2.09, "mean_Å": 2.26}, "Ta": {"count": 10, "shortest_Å": 2.84, "mean_Å": 3.13}}, "charge_e": 1.08, "volume_Å³": 14.4, "moment_μB": 0.0, "atoms_near": "C -1.76 -0.12 -1.12; C 0.32 -1.95 -0.81; C 0.29 -1.16 1.83; C 0.76 1.82 1.38; C 2.21 -0.12 -1.10; Ta -2.71 0.57 0.64; Ta 2.11 -1.81 0.60; Ta -1.15 -2.46 0.95; Ta -0.69 -1.00 -2.65; Ta 2.57 1.43 0.26; Ta 1.47 0.33 2.77; Ta 1.38 1.11 -2.73; Ta -1.63 1.90 -2.09; C -1.93 2.69 -0.06; C -2.72 -1.30 1.79; C 1.53 2.85 -1.37; Ta -1.40 -0.46 3.23; C 3.22 -0.22 1.52"}, "host_atoms_displaced_over_1_Å_at_the_start": {"C": 2}, "rise_in_the_cell's_pressure_on_insertion_GPa": 0.21, "estimated_change_at_a_relaxed_volume_eV": {"solution_energy": -0.01, "barrier": -0.03}, "at_the_top": {"neighbours": {"C": {"count": 5, "shortest_Å": 2.1, "mean_Å": 2.25}, "Ta": {"count": 9, "shortest_Å": 2.76, "mean_Å": 3.17}}, "charge_e": 1.1, "volume_Å³": 14.9, "moment_μB": 0.0, "atoms_near": "C 1.25 0.66 1.56; C -1.77 1.18 -0.18; C 1.46 1.26 -1.19; C -1.44 -1.54 -0.86; C -1.10 2.17 0.57; Ta -1.54 0.37 -2.26; Ta 2.75 -0.14 0.28; Ta -2.67 -0.85 0.66; Ta 1.48 -0.41 -2.66; C 2.48 -1.66 -1.09; Ta -0.37 0.99 3.02; Ta 1.80 2.73 0.37; C 0.37 -2.69 1.91; C -2.26 0.12 2.47; Ta 1.61 -1.13 2.82; Ta -1.05 -3.34 0.44; Ta -0.54 -2.56 -2.46"}, "moving_most_across_the_top": "the guest", "at_the_end": {"neighbours": {"C": {"count": 5, "shortest_Å": 2.02, "mean_Å": 2.17}, "Ta": {"count": 9, "shortest_Å": 2.73, "mean_Å": 3.2}}, "charge_e": 1.21, "volume_Å³": 14.5, "moment_μB": 0.0}, "jump_Å": 2.04, "neighbours_left_behind": 7, "other_atoms_that_moved_over_1_Å": ["Ta 1.5"], "band": [[0.0, 0.0], [0.0, 0.02], [0.1, 0.14], [0.1, 0.0], [0.0, 0.06], [0.5, 0.58], [0.8, 0.52], [0.8, 0.59], [1.0, 0.73], [1.5, 0.9], [2.0, 0.73]], "other_bands'_tops_eV": ["0.93", "3.64 (unfinished)", "3.90 (unfinished)"], "moved_with_spin": false, "rise_in_the_cell's_pressure_from_start_to_top_GPa": 0.64}, "notes_on_the_results": {"doubts": ["The host settled by 0.8 eV around this guest, so its cell is no longer quite the one that other guests met."]}}, {"cell": 2, "doubts": ["Some of these results are doubtful; see the notes after them."], "solution_energy_eV": {"r²SCAN": -0.06, "PBEsol": -0.72, "RPBE": -0.16}, "barrier_eV": {"r²SCAN": 2.1, "PBEsol": 2.2, "RPBE": 2.07}, "top_over_the_element_eV": {"r²SCAN": 2.04, "PBEsol": 1.48, "RPBE": 1.91}, "end_over_start_eV": {"r²SCAN": -1.24, "PBEsol": -0.93, "RPBE": -1.14}, "log10_of_the_hop's_rate_per_s": {"100 °C": {"r²SCAN": -15.5, "PBEsol": -16.9, "RPBE": -15.0, "spread": 1.9}, "400 °C": {"r²SCAN": -2.6, "PBEsol": -3.3, "RPBE": -2.3, "spread": 1.0}}, "in_r²SCAN": {"start's_distance_from_the_void_Å": 0.4, "at_the_start": {"neighbours": {"C": {"count": 5, "shortest_Å": 2.13, "mean_Å": 2.2}, "Ta": {"count": 11, "shortest_Å": 2.62, "mean_Å": 3.02}}, "charge_e": 0.97, "volume_Å³": 13.3, "moment_μB": 0.0, "atoms_near": "C 1.13 1.76 0.42; C 0.00 -1.94 -0.98; C -0.33 -0.45 2.13; C -0.35 0.44 -2.13; C -2.23 -0.61 0.21; Ta -0.82 -2.29 0.97; Ta -1.85 -1.13 -1.79; Ta 1.07 2.00 -1.70; Ta 1.43 -0.92 -2.31; Ta 0.83 1.35 2.40; Ta -2.06 0.95 1.79; Ta 3.00 0.49 0.23; Ta 1.58 -1.49 2.31; Ta 1.88 -2.69 -0.28; C -2.39 2.33 -0.02; Ta -0.51 3.31 0.39; Ta -1.81 2.01 -2.11; C 2.81 0.74 -1.87"}, "host_atoms_displaced_over_1_Å_at_the_start": {}, "rise_in_the_cell's_pressure_on_insertion_GPa": 0.97, "estimated_change_at_a_relaxed_volume_eV": {"solution_energy": -0.02, "barrier": -0.02}, "at_the_top": {"neighbours": {"C": {"count": 5, "shortest_Å": 2.14, "mean_Å": 2.23}, "Ta": {"count": 10, "shortest_Å": 2.57, "mean_Å": 2.97}}, "charge_e": 0.78, "volume_Å³": 13.7, "moment_μB": 0.0, "atoms_near": "C -0.22 1.99 0.73; C -0.07 -1.88 -1.06; C -0.41 -0.42 2.11; C -0.36 0.65 -2.16; C -2.34 -0.52 0.16; Ta -0.89 -2.22 0.92; Ta 1.42 -0.64 -2.23; Ta 1.49 2.25 -0.44; Ta -1.88 -0.99 -1.83; Ta 0.77 1.32 2.45; Ta -2.10 1.12 1.64; Ta 1.52 -1.46 2.30; Ta 1.76 -2.63 -0.33; Ta 3.20 0.26 0.37; C 2.70 0.98 -1.71; Ta -1.82 2.11 -2.23"}, "moving_most_across_the_top": "Ta, 2.7 Å from the guest", "at_the_end": {"neighbours": {"C": {"count": 4, "shortest_Å": 2.04, "mean_Å": 2.09}, "Ta": {"count": 9, "shortest_Å": 2.65, "mean_Å": 2.93}}, "charge_e": 0.87, "volume_Å³": 13.9, "moment_μB": 0.0}, "jump_Å": 3.06, "neighbours_left_behind": 11, "other_atoms_that_moved_over_1_Å": ["Ta 2.5", "C 1.4", "C 1.2"], "band": [[0.0, 0.0], [0.1, 0.49], [0.2, 0.91], [0.2, 2.08], [0.2, 0.95], [0.5, 0.17], [0.6, 0.79], [1.4, 1.9], [2.1, 0.93], [2.8, -0.45], [3.1, -1.23]], "other_bands'_tops_eV": ["2.62", "3.40", "3.86 (unfinished)", "6.09 (unfinished)", "6.26 (unfinished)"], "moved_with_spin": false, "rise_in_the_cell's_pressure_from_start_to_top_GPa": 0.51}, "notes_on_the_results": {"doubts": ["The motion across the top is chiefly that of other atoms, so the barrier of the hopping atom's own step may differ."]}}, {"cell": 2, "solution_energy_eV": {"r²SCAN": 2.01, "PBEsol": 1.54, "RPBE": 1.81}, "barrier_eV": {"r²SCAN": 0.71, "PBEsol": 0.59, "RPBE": 0.65}, "top_over_the_element_eV": {"r²SCAN": 2.72, "PBEsol": 2.14, "RPBE": 2.46}, "end_over_start_eV": {"r²SCAN": -2.44, "PBEsol": -2.55, "RPBE": -2.38}, "log10_of_the_hop's_rate_per_s": {"100 °C": {"r²SCAN": 3.2, "PBEsol": 4.9, "RPBE": 4.1, "spread": 1.7}, "400 °C": {"r²SCAN": 7.8, "PBEsol": 8.7, "RPBE": 8.3, "spread": 0.9}}, "in_r²SCAN": {"start's_distance_from_the_void_Å": 0.5, "at_the_start": {"neighbours": {"C": {"count": 5, "shortest_Å": 2.06, "mean_Å": 2.19}, "Ta": {"count": 9, "shortest_Å": 2.58, "mean_Å": 3.02}}, "charge_e": 0.8, "volume_Å³": 13.9, "moment_μB": 0.0, "atoms_near": "C 0.72 0.27 1.91; C -1.20 -1.40 -1.12; C 0.96 -1.98 0.41; C 1.90 0.45 1.12; C 0.44 0.59 -2.15; Ta -1.40 -1.91 1.02; Ta 1.23 -1.47 -1.83; Ta 2.14 1.34 -1.00; Ta -1.00 2.14 -1.40; Ta 0.47 2.50 1.32; Ta -2.92 -0.10 -0.94; C -3.01 -0.41 1.14; C -2.73 1.85 -0.12; Ta -1.20 -0.51 -3.11; C 1.77 -2.40 1.61; Ta 3.24 -1.22 0.31; C 3.11 -0.33 -1.72"}, "host_atoms_displaced_over_1_Å_at_the_start": {}, "rise_in_the_cell's_pressure_on_insertion_GPa": 2.71, "estimated_change_at_a_relaxed_volume_eV": {"solution_energy": -0.13, "barrier": 0.03}, "at_the_top": {"neighbours": {"C": {"count": 6, "shortest_Å": 2.09, "mean_Å": 2.37}, "Ta": {"count": 8, "shortest_Å": 2.58, "mean_Å": 2.93}}, "charge_e": 0.81, "volume_Å³": 13.7, "moment_μB": 0.0, "atoms_near": "C -0.76 -1.60 -1.12; C 1.05 -0.04 1.83; C 0.83 0.37 -2.11; C 2.22 0.16 1.06; C -2.08 1.52 -0.07; Ta -0.80 -2.21 1.05; Ta -0.51 2.02 -1.55; C -2.35 -0.64 1.06; Ta 1.55 -1.66 -1.64; Ta 0.88 2.33 1.29; Ta -2.58 -0.30 -1.09; Ta 2.53 1.10 -0.97; C 1.63 -2.49 0.31; Ta -0.84 -0.75 -3.13"}, "moving_most_across_the_top": "the guest", "at_the_end": {"neighbours": {"C": {"count": 4, "shortest_Å": 2.05, "mean_Å": 2.14}, "Ta": {"count": 9, "shortest_Å": 2.68, "mean_Å": 2.94}}, "charge_e": 0.77, "volume_Å³": 14.5, "moment_μB": 0.0}, "jump_Å": 2.31, "neighbours_left_behind": 8, "other_atoms_that_moved_over_1_Å": [], "band": [[0.0, 0.0], [0.1, 0.26], [0.5, 0.64], [0.8, 0.48], [1.4, -0.4], [2.0, -2.18], [2.3, -2.5]], "other_bands'_tops_eV": ["0.64", "0.64", "2.37 (unfinished)"], "moved_with_spin": false, "rise_in_the_cell's_pressure_from_start_to_top_GPa": -0.38}}, {"cell": 3, "doubts": ["Some of these results are doubtful; see the notes after them."], "solution_energy_eV": {"r²SCAN": -1.52, "PBEsol": -2.0, "RPBE": -1.46}, "barrier_eV": {"r²SCAN": 2.71, "PBEsol": 2.64, "RPBE": 2.52}, "top_over_the_element_eV": {"r²SCAN": 1.18, "PBEsol": 0.64, "RPBE": 1.06}, "end_over_start_eV": {"r²SCAN": 0.78, "PBEsol": 0.72, "RPBE": 0.63}, "log10_of_the_hop's_rate_per_s": {"100 °C": {"r²SCAN": -23.7, "PBEsol": -22.8, "RPBE": -21.2, "spread": 2.5}, "400 °C": {"r²SCAN": -7.1, "PBEsol": -6.6, "RPBE": -5.7, "spread": 1.4}}, "host_settled_by_eV": {"r²SCAN": 0.79}, "in_r²SCAN": {"start's_distance_from_the_void_Å": 0.5, "at_the_start": {"neighbours": {"C": {"count": 4, "shortest_Å": 2.02, "mean_Å": 2.1}, "Ta": {"count": 10, "shortest_Å": 2.83, "mean_Å": 3.14}}, "charge_e": 1.15, "volume_Å³": 14.6, "moment_μB": 0.0, "atoms_near": "C -1.55 1.29 -0.20; C 1.84 0.67 -0.56; C -0.52 -0.78 -1.88; C 0.79 -1.32 1.62; Ta -2.54 -0.89 -0.88; Ta 1.55 -0.38 -2.44; Ta 0.55 -2.90 0.10; Ta 2.73 -0.86 0.77; C -1.28 0.65 2.76; Ta -1.28 1.34 -2.51; Ta -0.72 2.50 1.77; Ta 1.35 2.42 -1.76; C -2.31 2.35 0.27; Ta 2.21 2.29 0.95; Ta 0.96 0.20 3.19; C 2.24 -2.30 -0.98; Ta -0.96 -2.13 2.61"}, "host_atoms_displaced_over_1_Å_at_the_start": {"C": 4, "Ta": 4}, "rise_in_the_cell's_pressure_on_insertion_GPa": 0.57, "estimated_change_at_a_relaxed_volume_eV": {"solution_energy": -0.03, "barrier": -0.03}, "at_the_top": {"neighbours": {"C": {"count": 4, "shortest_Å": 2.05, "mean_Å": 2.2}, "Ta": {"count": 6, "shortest_Å": 2.62, "mean_Å": 2.98}}, "charge_e": 1.04, "volume_Å³": 15.6, "moment_μB": 0.0, "atoms_near": "C 0.35 -1.95 0.53; C -1.81 0.37 -0.95; C -0.46 1.15 1.88; C 2.28 0.11 0.76; Ta 0.88 -0.55 2.40; Ta 2.19 -1.43 -0.83; Ta -0.55 -0.53 -2.76; Ta -1.80 2.20 0.45; C 0.13 2.67 -1.29; C 0.06 2.48 1.84; Ta -2.07 -0.26 2.60; Ta -0.12 -3.18 -1.23; C -2.69 -1.77 1.16"}, "moving_most_across_the_top": "the guest", "at_the_end": {"neighbours": {"C": {"count": 4, "shortest_Å": 2.0, "mean_Å": 2.07}, "Ta": {"count": 9, "shortest_Å": 2.77, "mean_Å": 2.98}}, "charge_e": 1.15, "volume_Å³": 13.8, "moment_μB": 0.0}, "jump_Å": 3.55, "neighbours_left_behind": 11, "other_atoms_that_moved_over_1_Å": ["C 1.6", "Ta 1.4", "C 1.3", "Ta 1.2", "C 1.1"], "band": [[0.0, 0.0], [0.1, 0.37], [0.1, 0.22], [0.2, 0.04], [0.6, 0.81], [0.5, 0.63], [1.2, 0.58], [1.4, 1.48], [2.3, 2.63], [3.3, 1.22], [3.5, 0.64]], "other_bands'_tops_eV": ["4.86", "6.11 (unfinished)", "6.15 (unfinished)", "6.26 (unfinished)"], "moved_with_spin": false, "rise_in_the_cell's_pressure_from_start_to_top_GPa": 0.42}, "notes_on_the_results": {"doubts": ["The host settled by 0.8 eV around this guest, so its cell is no longer quite the one that other guests met."]}}, {"cell": 3, "solution_energy_eV": {"r²SCAN": 0.04, "PBEsol": -0.31, "RPBE": 0.09}, "barrier_eV": {"r²SCAN": 3.05, "PBEsol": 3.01, "RPBE": 2.76}, "top_over_the_element_eV": {"r²SCAN": 3.1, "PBEsol": 2.69, "RPBE": 2.85}, "end_over_start_eV": {"r²SCAN": 1.32, "PBEsol": 1.23, "RPBE": 1.17}, "log10_of_the_hop's_rate_per_s": {"100 °C": {"r²SCAN": -28.4, "PBEsol": -27.7, "RPBE": -24.4, "spread": 4.0}, "400 °C": {"r²SCAN": -9.7, "PBEsol": -9.4, "RPBE": -7.5, "spread": 2.2}}, "in_r²SCAN": {"start's_distance_from_the_void_Å": 0.5, "at_the_start": {"neighbours": {"C": {"count": 5, "shortest_Å": 2.12, "mean_Å": 2.24}, "Ta": {"count": 8, "shortest_Å": 2.69, "mean_Å": 2.95}}, "charge_e": 0.56, "volume_Å³": 15.1, "moment_μB": 0.0}, "host_atoms_displaced_over_1_Å_at_the_start": {}, "rise_in_the_cell's_pressure_on_insertion_GPa": 1.33, "estimated_change_at_a_relaxed_volume_eV": {"solution_energy": -0.04, "barrier": -0.16}, "at_the_top": {"neighbours": {"C": {"count": 5, "shortest_Å": 1.97, "mean_Å": 2.07}, "Ta": {"count": 9, "shortest_Å": 2.62, "mean_Å": 3.1}}, "charge_e": 1.02, "volume_Å³": 13.8, "moment_μB": 0.0}, "moving_most_across_the_top": "the guest", "at_the_end": {"neighbours": {"C": {"count": 6, "shortest_Å": 2.04, "mean_Å": 2.13}, "Ta": {"count": 6, "shortest_Å": 2.62, "mean_Å": 2.82}}, "charge_e": 1.09, "volume_Å³": 12.5, "moment_μB": 0.0}, "jump_Å": 2.63, "neighbours_left_behind": 7, "other_atoms_that_moved_over_1_Å": [], "band": [[0.0, 0.0], [0.1, 0.19], [0.4, 0.82], [0.8, 1.32], [1.0, 1.67], [1.3, 2.68], [1.6, 3.08], [2.0, 2.83], [2.2, 2.4], [2.5, 1.52], [2.6, 1.33]], "other_bands'_tops_eV": ["3.09", "5.44 (unfinished)", "3.42 (unfinished)"], "moved_with_spin": false, "rise_in_the_cell's_pressure_from_start_to_top_GPa": 1.84}}], "run_times": ["a search for paths on the learned potential PET-MAD-S 1.6 (113 atoms): 5,196 s on 16 vCPUs (AMD EPYC).", "r²SCAN relaxations and elastic bands in our DFT code, for a guest in a void, 16 runs (113 atoms): 40 to 116 s each on one H200.", "searches for saddles and their ends with a learned potential, and not DFT, 11 runs (113 atoms): 16 to 166 s each on one shared H100.", "a search for paths on the learned potential PET-MAD-S 1.6, 2 runs (113 atoms): 967 to 1,190 s each on 4 vCPUs (AMD EPYC).", "searches for lower electronic states, and single points in r²SCAN, PBEsol and RPBE, in our DFT code, 8 runs (112 to 113 atoms): 33 to 115 s each on one H200.", "r²SCAN relaxations and elastic bands in our DFT code, for a guest in a void, 5 runs (113 atoms): 33 to 85 s each on one H100.", "searches for lower electronic states, and single points in r²SCAN, PBEsol and RPBE, in our DFT code, 4 runs (112 to 113 atoms): 33 to 107 s each on one H100.", "r²SCAN relaxation of an element's crystal in our DFT code (1 atoms): 9 s on 8 vCPUs (AMD EPYC).", "PBEsol relaxation of an element's crystal in our DFT code (1 atoms): 7 s on 8 vCPUs (AMD EPYC).", "RPBE relaxation of an element's crystal in our DFT code (1 atoms): 8 s on 8 vCPUs (AMD EPYC)."]}